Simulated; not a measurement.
{"formula": "CsBrF4", "space_group": "Immm", "property": "band gap under pressure", "method": {"name": "r²SCAN, from cells of slightly less and more volume with the shape and atoms relaxed, at 0 K", "program": "dft", "known_error": "In our tests of r²SCAN on nine mostly stiff crystals without moments, the gap's dE/d ln V was on average 1.0 eV from the measured one and its dE/dP 7 meV per GPa, though a soft crystal's error per GPa can be many times that."}, "notes": ["The remaining notes are on the crystal's structure and ground state.", "The gap of a halide in r²SCAN is typically 25 to 35% too narrow, by our tests."], "caution": "Some of these results are doubtful; see the notes after them.", "structure": {"cell": {"a": 5.538, "b": 6.924, "c": 12.302}, "sites": [["Cs", "4i", 0, 0, 0.2164], ["Br", "2b", 0, 0.5, 0.5], ["Br", "2d", 0.5, 0, 0.5], ["F", "4g", 0, 0.2247, 0], ["F", "4j", 0.5, 0, 0.3436], ["F", "8l", 0, 0.308, 0.3881]], "relaxed_in": "r²SCAN", "starting_structure": "a calculated one from the Materials Project"}, "values": {"gap_slope_with_pressure_meV_per_GPa": -61.2, "gap_slope_with_log_volume_eV": 1.09, "least_direct_gap_slope_with_log_volume_eV": null, "hydrostatic_bulk_modulus_GPa": 17.8}, "ground_state": {"method": "r²SCAN", "program": "dft", "energy_above_hull_meV_per_atom": 0, "band_gap_eV": 3.86, "magnetic_order": "none"}, "notes_on_the_results": {"notes": ["With 2% less and more volume (steps of 0.02 in ln V), and the shape and atoms relaxed, the pressure changes by +0.38 and −0.33 GPa, which is a bulk modulus of 17.8 GPa. Each 1% of volume changes a by 0.56%, b by 0.38% and c by 0.05%.", "The r²SCAN gap changes by −25 meV when squeezed and by +18 meV when stretched, so dE/d ln V is 1.09 eV and dE/dP is −61.2 meV per GPa.", "The least direct gap changes by −31 meV when squeezed and by +16 meV when stretched. Those make no single slope. The squeezed side alone gives a dE/d ln V of 1.54 eV and the stretched side 0.80, and neither counts as a result."]}, "run_times": {"this_property": ["r²SCAN relaxation in a fixed cell, 6 runs (12 atoms, 147 k-points): from 7 s (2 steps) to 11 s (4 steps) on 16 vCPUs (AMD EPYC), summing to 49 s.", "r²SCAN single point with band energies, 3 runs (12 atoms, 48 k-points): from 10 s (bands at 33 k-points) to 11 s (bands at 47 k-points) on 4 vCPUs (AMD EPYC), summing to 31 s.", "Together these used 15 vCPU-minutes."]}}